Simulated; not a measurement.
{"material": "amorphous SiO₂/largely crystalline HfO₂ with an oxide layer of 75% Ra and 25% Dy", "family": "dipole layers between amorphous silica and largely crystalline hafnia", "design": {"dopant": "Ra", "codopant": "Dy", "share": 25}, "added_cations_1e14_per_cm2": {"Dy": 1.81, "Ra": 5.44}, "method": "Learned potentials made this structure. NEP89 quenched the two films, and PET-MAD relaxed them, and then, with every mass set to 25 u, melted the middle of the stack at 5000 K, held it at 3200 K for 4.5 ps, cooled it to 1400 K in 9 ps and then to 100 K, and relaxed it. r²SCAN in our DFT code at 500 eV (PAW, Γ point, dipole correction) then relaxed it for up to 12 steps, towards 0.12 eV/Å. Atoms tagged 0 stayed where the potentials put them, and those tagged 2 moved as one body. The undoped stacks' and crystalline oxides' values were calculated beforehand in our DFT code, with the same PAW files. A threshold shift is the vacuum step of a blank, which is the same stack with a layer of HfO₂, less this stack's. The learned potential is poor for open 4f shells, so it melted Y in place of Dy, and only the DFT relaxation tells the two apart. There Dy is trivalent, with its 4f electrons held in the core, so their levels are left out of the gap.", "check_against_measurements": "This method missed its check: for six elements, differences between mean shifts were 0.32 V off, where 0.25 was allowed and predicting no change gives 0.44. That supports a large change's direction, and not its size. The other quantities are unchecked. Measured with Dy alone, in other stacks: about −0.25 V from a 1 nm cap, of which an unknown share reached the interface (Van Elshocht et al., Journal of Vacuum Science and Technology B 27, 209, 2009). No measured shift was compared for Ra.", "limits": "There is no silicon channel, gate metal or fixed charge, and the layer was put at the interface by hand. The potentials have no explicit long-range electrostatics. PET-MAD's energies favour large dipoles more than r²SCAN's do, so it probably exaggerates differences between layers. The slab's free faces can set its gap. The melt's height is fixed by an assumed volume for each oxide, which the added thickness mostly repeats.", "note": "This is one small glass. Its step scatters from glass to glass by 0.6 to 1.2 V, depending on the layer, so only the mean of many is a prediction. A state's shares are as our DFT code divides it among the atoms, and another division would give other shares.", "caution": "Some of these results are doubtful; see the notes after them.", "zero_of_the_shifts": "The blank only adds HfO₂ to HfO₂, which should shift nothing, yet its vacuum step lies 0.26 ± 0.05 V from that of the stack with no layer, for an unknown cause. So the zero of these shifts is unsure by about that much, and those from the blank were mostly more negative than the measured ones.", "threshold_shift_of_all_cells_V": {"mean": -1.025, "standard_error": 0.08, "cells": 124, "mean_from_the_stack_with_no_layer": -0.768}, "r2SCAN": {"vacuum_step_hafnia_less_silica_eV": -0.797, "slab_gap_eV": 3.938, "highest_filled_state_shares": {"O": 0.94, "Si": 0.02, "Hf": 0.0, "Dy": 0.03, "Ra": 0.01}, "lowest_empty_state_shares": {"O": 0.59, "Si": 0.05, "Hf": 0.18, "Dy": 0.05, "Ra": 0.13}, "threshold_shift_V": 0.023, "largest_force_left_eV_per_angstrom": 0.135, "dopants": {"Dy": {"effective_coordination_number": 5.0, "oxygen_bond_angstrom": 2.255, "share_of_its_oxygens_on_Si": 0.78, "share_of_its_oxygens_on_Hf": 0.22}, "Ra": {"effective_coordination_number": 5.31, "oxygen_bond_angstrom": 2.757, "share_of_its_oxygens_on_Si": 0.31, "share_of_its_oxygens_on_Hf": 0.69}}, "Si_O_Si_bridges": 45, "oxygens_on_one_Si": 7, "O_O_bonds": 0}, "structure_from_the_learned_potentials": {"cell_angstrom": [10.5, 10.5, 30.0], "elements": "O O O O O O Si O O O O Si O Si O O O O O O Si Si O O O Si O O Si Si O O Si O O O Si Si O O O Si O Si O Si O O O O O Si Si Si O O Si Si O Si O Si O Si O O O Si O O O Si O O O Hf O O O Hf Hf Hf O O O Hf Hf O O O O O O O O O O O Hf O O Hf O Hf O Hf O O Hf Hf O O Hf O O Hf Hf Hf O O O O O Hf Hf Hf O O O O O O Hf O O O Hf Hf O O Hf Hf O O O Dy O O O O O O Ra O Ra Dy Ra Ra Ra O Ra", "tags": "10001101011011010100010001101011110100110100101110011000110110110010001012112222121121221212222111111221211221212112211222212111121221121112221211111111111111111", "positions_angstrom": [[9.904, 6.472, 13.08], [0.661, 9.747, 8.268], [6.392, 0.08, 6.003], [7.056, 6.276, 7.893], [9.737, 1.157, 11.903], [6.625, 5.108, 10.123], [3.548, 4.322, 8.515], [1.326, 0.153, 13.167], [1.014, 5.761, 5.645], [1.461, 9.853, 10.954], [6.324, 9.347, 13.442], [2.032, 4.522, 5.944], [4.855, 6.176, 11.794], [6.681, 9.389, 10.025], [0.21, 8.219, 6.15], [8.708, 2.132, 9.545], [8.786, 9.761, 6.993], [3.678, 5.242, 9.81], [6.623, 9.384, 8.418], [3.448, 2.837, 9.162], [7.683, 5.137, 8.824], [5.274, 10.168, 12.537], [4.848, 4.446, 7.546], [6.923, 8.059, 6.068], [3.56, 4.6, 5.292], [0.049, 5.849, 9.609], [4.904, 3.514, 11.661], [0.083, 6.417, 8.057], [1.49, 10.456, 9.443], [8.781, 2.547, 8.018], [6.61, 7.814, 10.412], [2.6, 4.713, 12.148], [2.271, 9.294, 13.351], [3.78, 9.625, 12.824], [0.452, 0.403, 5.89], [0.093, 4.01, 12.756], [10.4, 6.648, 6.446], [6.131, 1.59, 6.571], [0.803, 4.484, 10.197], [1.735, 2.283, 11.879], [1.228, 3.154, 5.495], [1.271, 3.818, 11.675], [7.602, 1.926, 7.13], [0.953, 1.858, 6.456], [0.45, 7.044, 10.602], [5.069, 4.354, 5.939], [8.951, 5.512, 9.904], [5.517, 10.097, 10.92], [7.337, 2.157, 11.507], [2.431, 1.623, 7.066], [10.278, 2.245, 7.51], [0.873, 0.863, 11.604], [8.508, 1.204, 10.854], [3.51, 1.493, 8.258], [5.62, 2.829, 5.619], [5.017, 1.381, 7.724], [6.335, 6.427, 11.164], [6.087, 2.666, 12.412], [8.871, 6.285, 5.96], [4.019, 4.854, 11.359], [0.741, 1.299, 9.902], [7.275, 6.494, 6.301], [7.336, 6.378, 12.417], [0.132, 7.622, 12.104], [2.263, 4.556, 7.556], [8.531, 4.134, 7.886], [8.007, 10.234, 10.433], [10.399, 9.663, 6.823], [6.222, 5.468, 5.546], [3.064, 0.186, 9.067], [1.612, 7.897, 12.79], [7.186, 9.444, 6.882], [2.4, 9.009, 14.948], [4.014, 10.296, 24.695], [3.65, 9.193, 19.415], [9.334, 7.526, 20.39], [9.251, 2.649, 22.694], [7.511, 7.856, 24.65], [7.517, 10.298, 24.698], [5.762, 3.897, 24.278], [5.654, 2.436, 20.474], [7.513, 1.238, 23.173], [4.478, 2.7, 18.409], [7.451, 1.591, 21.117], [4.012, 2.603, 24.645], [10.388, 0.084, 19.586], [4.017, 6.483, 23.172], [9.264, 0.119, 22.884], [5.928, 0.856, 19.097], [4.011, 5.046, 24.703], [1.83, 1.049, 18.973], [2.257, 2.643, 22.693], [0.517, 5.043, 24.708], [9.259, 7.897, 22.692], [5.766, 0.12, 22.881], [5.456, 5.86, 18.605], [0.834, 8.876, 19.808], [4.16, 6.806, 21.061], [2.032, 2.523, 20.526], [7.482, 6.718, 21.004], [0.484, 3.787, 20.756], [5.766, 9.148, 24.27], [5.76, 2.646, 22.69], [3.785, 4.638, 18.277], [7.512, 5.048, 24.707], [8.974, 3.233, 20.654], [0.501, 1.262, 21.108], [0.507, 2.601, 24.648], [9.261, 3.898, 24.282], [5.741, 5.582, 20.52], [5.765, 5.367, 22.888], [3.891, 1.393, 20.928], [7.514, 6.486, 23.178], [2.062, 3.731, 18.858], [8.814, 9.47, 20.244], [2.268, 9.145, 24.271], [0.518, 6.48, 23.175], [7.698, 0.983, 18.017], [5.355, 1.294, 12.975], [2.273, 7.892, 22.686], [7.506, 2.604, 24.651], [4.021, 7.854, 24.643], [9.265, 5.371, 22.896], [2.451, 7.758, 20.321], [4.013, 1.234, 23.17], [0.649, 5.167, 19.099], [7.498, 7.291, 15.792], [3.836, 0.305, 16.759], [9.187, 5.037, 19.631], [0.522, 7.851, 24.642], [2.431, 6.356, 18.868], [2.265, 5.365, 22.885], [9.265, 9.149, 24.276], [7.364, 2.31, 16.721], [3.727, 4.724, 16.352], [0.515, 10.292, 24.701], [8.584, 8.569, 16.878], [3.777, 0.6, 18.648], [4.359, 4.114, 20.549], [2.262, 0.117, 22.882], [0.513, 1.233, 23.175], [2.263, 3.896, 24.278], [0.611, 6.597, 20.899], [5.766, 7.895, 22.686], [9.126, 7.402, 18.411], [8.603, 4.642, 12.316], [6.989, 9.723, 17.244], [0.123, 5.124, 17.201], [9.608, 8.972, 15.265], [6.839, 3.597, 13.496], [7.004, 3.964, 20.269], [9.521, 10.393, 17.696], [7.997, 4.98, 17.204], [9.188, 1.967, 19.124], [6.17, 9.112, 20.452], [8.211, 8.128, 13.65], [4.81, 8.404, 16.062], [1.39, 5.662, 14.94], [5.002, 2.432, 15.62], [9.595, 8.817, 12.185], [0.793, 0.434, 15.716]]}, "structure_after_r2SCAN": {"cell_angstrom": [10.5, 10.5, 30.0], "elements": "O O O O O O Si O O O O Si O Si O O O O O O Si Si O O O Si O O Si Si O O Si O O O Si Si O O O Si O Si O Si O O O O O Si Si Si O O Si Si O Si O Si O Si O O O Si O O O Si O O O Hf O O O Hf Hf Hf O O O Hf Hf O O O O O O O O O O O Hf O O Hf O Hf O Hf O O Hf Hf O O Hf O O Hf Hf Hf O O O O O Hf Hf Hf O O O O O O Hf O O O Hf Hf O O Hf Hf O O O Dy O O O O O O Ra O Ra Dy Ra Ra Ra O Ra", "tags": "10001101011011010100010001101011110100110100101110011000110110110010001012112222121121221212222111111221211221212112211222212111121221121112221211111111111111111", "positions_angstrom": [[9.772, 6.599, 13.01], [0.661, 9.747, 8.268], [6.392, 0.08, 6.003], [7.056, 6.276, 7.893], [9.684, 1.258, 11.829], [6.621, 5.16, 10.132], [3.548, 4.322, 8.515], [1.243, 0.338, 13.099], [1.014, 5.761, 5.645], [1.385, 9.944, 10.934], [6.218, 9.482, 13.349], [2.032, 4.522, 5.944], [4.785, 6.245, 11.759], [6.588, 9.449, 10.028], [0.21, 8.219, 6.15], [8.667, 2.157, 9.536], [8.786, 9.761, 6.993], [3.634, 5.286, 9.775], [6.623, 9.384, 8.418], [3.448, 2.837, 9.162], [7.683, 5.137, 8.824], [5.139, 10.3, 12.49], [4.848, 4.446, 7.546], [6.923, 8.059, 6.068], [3.56, 4.6, 5.292], [0.028, 5.914, 9.618], [4.827, 3.587, 11.601], [0.083, 6.417, 8.057], [1.476, 10.503, 9.426], [8.781, 2.547, 8.018], [6.513, 7.877, 10.407], [2.554, 4.809, 12.157], [2.126, 9.469, 13.331], [3.664, 9.729, 12.833], [0.452, 0.403, 5.89], [0.001, 4.084, 12.705], [10.4, 6.648, 6.446], [6.131, 1.59, 6.571], [0.814, 4.589, 10.188], [1.696, 2.4, 11.8], [1.228, 3.154, 5.495], [1.22, 3.935, 11.687], [7.602, 1.926, 7.13], [0.953, 1.858, 6.456], [0.353, 7.158, 10.569], [5.069, 4.354, 5.939], [8.936, 5.535, 9.893], [5.398, 10.182, 10.866], [7.214, 2.159, 11.45], [2.431, 1.623, 7.066], [10.278, 2.245, 7.51], [0.822, 0.986, 11.54], [8.418, 1.249, 10.843], [3.51, 1.493, 8.258], [5.62, 2.829, 5.619], [5.017, 1.381, 7.724], [6.272, 6.488, 11.158], [6.006, 2.733, 12.358], [8.871, 6.285, 5.96], [3.945, 4.928, 11.337], [0.753, 1.382, 9.821], [7.275, 6.494, 6.301], [7.241, 6.482, 12.429], [-0.001, 7.755, 12.056], [2.263, 4.556, 7.556], [8.531, 4.134, 7.886], [7.918, 10.28, 10.427], [10.399, 9.663, 6.823], [6.222, 5.468, 5.546], [3.064, 0.186, 9.067], [1.461, 8.078, 12.752], [7.186, 9.444, 6.882], [2.161, 9.208, 14.923], [3.35, 11.108, 24.487], [2.918, 9.96, 19.169], [8.774, 8.514, 20.292], [8.586, 3.462, 22.486], [6.846, 8.668, 24.442], [6.852, 11.111, 24.49], [5.098, 4.709, 24.07], [4.988, 3.182, 20.214], [6.849, 2.051, 22.965], [3.852, 3.456, 18.226], [6.769, 2.314, 20.908], [3.348, 3.415, 24.437], [9.826, 0.92, 19.282], [3.352, 7.296, 22.964], [8.599, 0.932, 22.676], [5.281, 1.549, 18.839], [3.347, 5.859, 24.495], [1.187, 1.833, 18.745], [1.592, 3.455, 22.484], [-0.147, 5.855, 24.499], [8.594, 8.709, 22.484], [5.101, 0.932, 22.672], [4.851, 6.672, 18.426], [0.128, 9.735, 19.955], [3.495, 7.589, 20.849], [1.368, 3.348, 20.303], [6.889, 7.542, 20.782], [-0.189, 4.584, 20.558], [5.102, 9.961, 24.062], [5.095, 3.459, 22.482], [3.16, 5.419, 18.152], [6.848, 5.86, 24.499], [8.334, 3.87, 20.402], [-0.225, 2.11, 20.874], [-0.157, 3.413, 24.44], [8.596, 4.71, 24.074], [5.163, 6.356, 20.322], [5.101, 6.18, 22.68], [3.233, 2.199, 20.741], [6.849, 7.299, 22.97], [1.412, 4.557, 18.685], [8.097, 10.321, 19.79], [1.603, 9.958, 24.062], [-0.147, 7.293, 22.967], [7.089, 1.42, 17.796], [5.208, 1.412, 12.943], [1.608, 8.704, 22.478], [6.842, 3.417, 24.442], [3.356, 8.666, 24.435], [8.601, 6.183, 22.687], [1.8, 8.509, 20.098], [3.349, 2.046, 22.962], [-0.135, 5.967, 18.875], [7.206, 7.707, 15.748], [3.152, 1.082, 16.518], [8.444, 5.51, 19.275], [-0.142, 8.664, 24.434], [1.727, 7.165, 18.621], [1.601, 6.177, 22.677], [8.6, 9.962, 24.067], [6.651, 2.66, 16.462], [3.263, 5.538, 16.227], [-0.149, 11.104, 24.493], [8.282, 9.012, 16.828], [3.151, 1.365, 18.387], [3.728, 4.916, 20.318], [1.597, 0.929, 22.673], [-0.152, 2.045, 22.967], [1.599, 4.709, 24.07], [-0.066, 7.363, 20.751], [5.102, 8.708, 22.478], [8.996, 7.947, 18.377], [8.541, 4.755, 12.281], [6.563, 10.056, 17.19], [-0.536, 5.659, 16.996], [9.41, 9.166, 15.239], [6.766, 3.722, 13.371], [6.336, 4.704, 20.176], [9.07, 10.996, 17.387], [7.376, 5.289, 16.968], [8.476, 2.598, 18.849], [5.428, 9.876, 20.262], [8.049, 8.288, 13.636], [4.587, 8.692, 15.979], [1.003, 6.629, 15.171], [4.353, 3.152, 15.323], [9.456, 8.941, 12.134], [0.503, 0.853, 15.542]]}, "notes_on_the_results": {"known_limit": "Where our DFT code holds a lanthanide's 4f shell in the core, it uses pslibrary's PAW files with an added f projector. That projector was set by agreement with VASP, so a repeat in VASP isn't wholly independent. "}, "run_times": ["melt and quench of 2 cells with the learned potential PET-MAD, 64 runs (161 atoms): 2,037 to 5,938 s each on 4 vCPUs (AMD EPYC, Intel Xeon).", "r²SCAN relaxation in our DFT code, 127 runs (161 atoms): 320 to 2,757 s each on 16 vCPUs (AMD EPYC, Intel Xeon).", "HSE06 single point in our DFT code, 4 runs (161 atoms): 553 to 1,303 s each on 16 vCPUs (AMD EPYC, Intel Xeon)."]}